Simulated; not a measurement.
{"formula": "LiTbP4O12", "space_group": "C2/c", "property": "orbital make-up of the electronic states", "method": {"name": "r²SCAN, with Löwdin's projections of the states", "program": "our DFT code", "known_error": "In our tests on 61 crystals, our DFT code and VASP agreed within 0.05 eV on a centre and 1 point on a share nine times in ten, but another choice of orbitals often changes a share by 10 to 60% of itself, and typically moves a centre by 0.1 eV, or by 0.3 for an early metal's d and 0.7 for a metal's p."}, "notes": ["Our DFT code projects the states on free atoms' orbitals, made orthogonal by Löwdin's method, and our own script averages over energy, so counts and shares are approximate.", "A shell's centre is the mean energy of the middle 80% of its filled states, over all its element's atoms, and its marks are the means around their 10% and 90% points. Its count includes its share of the bonds, so a formally empty shell has one too.", "What a shell has below the lowest energy that is counted, as in the 2s bands of N, O and F, is left out, so its count can be short.", "Energies are from the valence-band top, and states are counted down to −12 eV. A shell may have gaps between its marks, so its centre is a mean and needn't be a level. Weight in a distant band can pull a mark far out, and the centre too.", "The shares of the highest filled and the lowest empty state are means over any states that are degenerate with them. Those within 0.3 eV can differ, since a flatter band nearby can outweigh that state.", "The d shell of Tb is wide enough to take in part of the neighbours' states, so its weight in the filled states can be too high.", "The remaining notes are on the crystal's structure and ground state.", "Tb is calculated as trivalent, with its 4f electrons held in the core, so their moment and levels are left out. Its PAW file is pslibrary's, regenerated with an added f projector that was set by agreement with VASP.", "Tb's filled 4f level can really lie above the anions' bands, and narrow the gap greatly.", "The gap in r²SCAN is usually too narrow, unless a real 4f level lies inside it."], "caution": "Some of these results are doubtful; see the notes after them.", "structure": {"cell": {"a": 16.279, "b": 7.021, "c": 9.6, "beta": 126.14}, "sites": [["Li", "4e", 0, 0.2064, 0.25], ["Tb", "4e", 0, 0.7033, 0.25], ["P", "8f", 0.1374, 0.9471, 0.6602], ["P", "8f", 0.1463, 0.3493, 0.5969], ["O", "8f", 0.0648, 0.0032, 0.2025], ["O", "8f", 0.0704, 0.4147, 0.4161], ["O", "8f", 0.113, 0.2172, 0.0439], ["O", "8f", 0.1283, 0.3847, 0.7295], ["O", "8f", 0.1568, 0.1245, 0.5802], ["O", "8f", 0.2449, 0.079, 0.3428]], "relaxed_in": "r²SCAN", "starting_structure": "a measured one from the Crystallography Open Database"}, "values": {"filled_shells": {"Tb 5d": {"electrons_per_atom": 1.1, "centre_eV": -3.24, "lower_mark_eV": -5.5, "upper_mark_eV": -0.8}, "P 3p": {"electrons_per_atom": 1.1, "centre_eV": -5.41, "lower_mark_eV": -9.7, "upper_mark_eV": -1.8}, "O 2p": {"electrons_per_atom": 5.0, "centre_eV": -2.55, "lower_mark_eV": -6.7, "upper_mark_eV": -0.4}}, "shares_within_0.3_eV_of_the_valence_band_top_percent": {"O 2p": 97, "P 3p": 1, "the rest": 2}, "shares_within_0.3_eV_of_the_conduction_band_bottom_percent": {"O 2p": 5, "Tb 5d": 1, "P 3p": 1, "the rest": 93}, "shares_of_the_highest_filled_state_percent": {"O 2p": 97, "P 3p": 1, "the rest": 2}, "shares_of_the_lowest_empty_state_percent": {"O 2p": 3, "P 3p": 1, "Tb 5d": 1, "the rest": 95}}, "ground_state": {"method": "r²SCAN", "program": "our DFT code", "energy_above_hull_meV_per_atom": 0, "magnetic_order_without_4f_moments": "none"}, "notes_on_the_results": {"notes": ["The rest of the states lies in shells that aren't named, such as most elements' outer s, or in no orbital, as between the atoms. At the conduction-band bottom it is so large that the named shells are a poor description. Most metals' empty p shells aren't projected on, so their neighbours' counts and shares take in part of that weight."]}, "run_times": {"this_property": ["Our DFT code, r²SCAN single point with density of states (36 atoms, 5×5×5 k-mesh, 10×10×10 k-mesh for the density of states): 2.0 min on 16 vCPUs (AMD EPYC)."]}}